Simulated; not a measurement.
{"formula": "Nb3SeCl7", "space_group": "P3m1", "property": "spin–orbit splittings at the band edges", "method": {"name": "r²SCAN with spin–orbit coupling", "program": "dft", "known_error": "In our tests on 11 semiconductors with no atom heavier than tellurium, r²SCAN's split-off energies were typically 5% under the measured ones (in Carrier and Wei, arXiv:cond-mat/0403409), while its gaps are usually too narrow, and its spin splittings have had only one test against measurement (Sakano et al., arXiv:1205.3005)."}, "notes": ["The bands, and so the gap, were made self-consistent with spin–orbit coupling, with no atom moved."], "caution": "The crystal's structure or ground state is in some doubt; see the notes after the results.", "values": {"r²SCAN_gap_without_the_coupling_eV": 0.97, "r²SCAN_gap_with_the_coupling_eV": 0.97, "valence_top_at": "M", "conduction_bottom_at": "M", "valence_spin_splitting_meV": 0, "valence_spin_splitting_coefficient_α_eV_Å": "under 0.05", "conduction_spin_splitting_meV": 0, "conduction_spin_splitting_coefficient_α_eV_Å": "under 0.05"}, "structure": {"cell": {"a": 6.828, "c": 6.239}, "sites": [["Nb", "3d", 0.1394, 0.8606, 0], ["Se", "1a", 0, 0, 0.3031], ["Cl", "1b", "1/3", "2/3", 0.7809], ["Cl", "3d", 0.5002, 0.4998, 0.2138], ["Cl", "3d", 0.8317, 0.1683, 0.7497]], "relaxed_in": "r²SCAN+rVV10", "starting_structure": "a calculated one, made by putting other elements into a structure from the Materials Project or the Crystallography Open Database and relaxing it with the learned potential PET-OMat"}, "ground_state": {"method": "r²SCAN+rVV10", "program": "dft", "energy_above_hull_meV_per_atom": 0, "magnetic_order": "none"}, "notes_on_the_results": {"notes": ["Without the coupling, neither edge is a threefold level that lies clear of the other bands, so no split-off energy is given.", "Spins at the valence edge: the band's two branches lie within 1 meV of each other. Near M they have no splitting that is linear in k, or one with a coefficient under 0.05 eV Å. The fit gives about 0.031, which is too small to be resolved here.", "Spins at the conduction edge: the band's two branches lie within 1 meV of each other. Near M they have no splitting that is linear in k, or one with a coefficient under 0.05 eV Å. The fit gives about 0.043, which is too small to be resolved here.", "The remaining notes are on the crystal's structure and ground state.", "At its size, the gap in r²SCAN+rVV10 is typically 20 to 40% too narrow, by our tests, and can be under half the real one."]}, "run_times": {"this_property": ["r²SCAN single point, 2 runs (11 atoms): 7 s (48 k-points) and 10 s (180 k-points) on 4 vCPUs (AMD EPYC).", "r²SCAN single point with band energies (11 atoms, 5×5×5 k-mesh, bands at 93 k-points): 8 s on 16 vCPUs (AMD EPYC).", "r²SCAN single point with band energies (11 atoms, 5×5×5 k-mesh, bands at 7 k-points): 11 s on 4 vCPUs (Intel Xeon).", "r²SCAN+SOC single point with band energies (11 atoms, 80 k-points, with a search for the band edges over many further k-points): 33 s on 16 vCPUs (Intel Xeon).", "Together these used 13 vCPU-minutes."]}}